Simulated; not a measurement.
{"material": "amorphous SiO₂/largely crystalline HfO₂ with an oxide layer of Al, at 10.9×10¹⁴ cations/cm²", "family": "thinner and thicker dipole layers between amorphous silica and largely crystalline hafnia", "design": {"dopant": "Al", "codopant": null, "share": 50, "cations": 12}, "added_cations_1e14_per_cm2": {"Al": 10.88}, "method": "Learned potentials made this structure. NEP89 quenched the two films, and PET-MAD relaxed them, and then, with every mass set to 25 u, melted the middle of the stack at 5000 K, held it at 3200 K for 4.5 ps, cooled it to 1400 K in 9 ps and then to 100 K, and relaxed it. r²SCAN at 500 eV (PAW, Γ point, dipole correction) then relaxed it for up to 12 steps, towards 0.12 eV/Å. Atoms tagged 0 stayed where the potentials put them, and those tagged 2 moved as one body. The undoped stacks' and crystalline oxides' values were calculated beforehand in the DFT code, with the same PAW files. A threshold shift is the vacuum step of a blank, which is the same stack with a layer of HfO₂, less this stack's. The blank's layer has as many cations as this one. What HSE06 adds to the blank is taken from a blank with eight. No cell was tested for whether bonds still join the silica to the hafnia.", "check_against_measurements": "At this dose the method failed its check. With La, Al and Y, mean shifts from the blank were 0.37 V off, where predicting no shift gives 0.29, though the three came out in the measured order. From the stack with no layer, which wasn't the check's zero, they were 0.20 V off. The measured values were interpolated or scaled from other doses, and the other elements and quantities are unchecked at this one. Measured with Al alone, in other stacks: +40 mV for each 10¹⁴/cm² (Suarez-Segovia et al., IEEE Electron Device Letters), and +0.12 V for 0.56 nm of its oxide (Zheng et al., IEEE Transactions on Electron Devices, 2022).", "limits": "There is no silicon channel, gate metal or fixed charge, and the layer was put at the interface by hand. The potentials have no explicit long-range electrostatics. PET-MAD's energies favour large dipoles more than r²SCAN's do, so it probably exaggerates differences between layers. The slab's free faces can set its gap. The melt's height is fixed by an assumed volume for each oxide, which the added thickness mostly repeats.", "note": "This is one small glass. Its step scatters from glass to glass by 0.6 to 1.2 V, depending on the layer, so only the mean of many is a prediction. A state's shares are as the DFT code divides it among the atoms, and another division would give other shares.", "zero_of_the_shifts": "The blank only adds HfO₂ to HfO₂, which should shift nothing, yet its vacuum step lies 0.41 ± 0.05 V from that of the stack with no layer, for an unknown cause. So the zero of these shifts is unsure by about that much, and those from the blank were mostly more negative than the measured ones.", "threshold_shift_of_all_cells_V": {"mean": 0.295, "standard_error": 0.088, "cells": 125, "mean_from_the_stack_with_no_layer": 0.718}, "r2SCAN": {"vacuum_step_hafnia_less_silica_eV": -1.939, "slab_gap_eV": 4.15, "highest_filled_state_shares": {"O": 0.96, "Si": 0.03, "Hf": 0.0, "Al": 0.01}, "lowest_empty_state_shares": {"O": 0.39, "Si": 0.0, "Hf": 0.6, "Al": 0.01}, "threshold_shift_V": 0.375, "largest_force_left_eV_per_angstrom": 0.097, "dopants": {"Al": {"effective_coordination_number": 4.12, "oxygen_bond_angstrom": 1.79, "share_of_its_oxygens_on_Si": 0.38, "share_of_its_oxygens_on_Hf": 0.59}}, "Si_O_Si_bridges": 40, "oxygens_on_one_Si": 16, "O_O_bonds": 0}, "structure_from_the_learned_potentials": {"cell_angstrom": [10.5, 10.5, 30.0], "elements": "O O O O O O Si O O O O O Si Si O O Si O O Si O O Si Si O O O Si O Si Si O O O O O Si O O O Si O O Si Si Si O Si Si Si Si Si O O Si Si O O O O O Si O O Si O O O O O O O Hf O Hf Hf O Hf Hf Hf O Hf O O O O O O O Hf Hf O Hf Hf O O O O Hf O O O Hf O O O O Hf O O O O O Hf O O O Hf Hf Hf O Hf O O O Hf Hf O O O O O O O O O O Hf Hf O O O Hf O O Al Al Al O O Al Al O Al O O O O O O Al Al O Al O O O Al O O Al O O Al", "tags": "110111010000111101000011111101010110011010100010111110011111100110000001211121212222122121212111212211212112111221112111122221221122122221211122111111111111111111111111111111", "positions_angstrom": [[8.508, 4.316, 11.297], [3.105, 9.486, 13.21], [5.738, 10.232, 6.553], [0.829, 10.085, 14.485], [3.86, 4.763, 10.057], [4.687, 2.205, 9.963], [6.43, 6.566, 7.782], [9.907, 6.43, 11.878], [1.25, 0.537, 7.667], [0.655, 1.933, 5.546], [3.642, 8.702, 6.992], [6.142, 5.999, 9.303], [4.507, 3.511, 10.875], [4.717, 6.167, 10.117], [10.051, 1.34, 9.345], [3.506, 6.746, 19.124], [0.728, 7.141, 8.183], [2.188, 1.712, 9.793], [9.621, 7.134, 5.636], [8.644, 1.46, 8.521], [10.139, 5.967, 7.94], [3.02, 0.403, 5.874], [1.392, 6.73, 15.775], [6.522, 1.594, 13.286], [7.941, 0.545, 16.943], [6.033, 3.941, 11.14], [9.556, 4.42, 16.664], [1.901, 5.213, 13.211], [0.461, 9.756, 5.441], [5.923, 7.118, 12.719], [0.999, 1.764, 8.703], [7.401, 6.672, 12.227], [2.16, 6.698, 7.53], [0.873, 7.344, 9.796], [5.263, 0.598, 13.04], [4.944, 6.432, 7.067], [1.363, 0.512, 6.05], [7.763, 2.531, 9.419], [7.341, 1.905, 11.913], [7.773, 0.113, 8.295], [3.674, 0.978, 9.833], [8.379, 9.39, 6.124], [8.614, 4.967, 13.84], [7.14, 9.61, 7.181], [4.124, 10.233, 6.931], [3.674, 7.267, 7.702], [5.571, 8.684, 12.415], [10.28, 2.947, 6.531], [0.755, 7.192, 11.418], [7.646, 9.433, 17.122], [1.512, 9.854, 12.99], [7.448, 3.159, 10.897], [1.986, 6.274, 11.971], [0.056, 8.493, 7.587], [9.87, 8.713, 6.134], [4.47, 9.86, 12.404], [1.382, 0.821, 12.302], [0.823, 8.672, 12.118], [3.649, 2.999, 12.179], [4.017, 9.261, 18.475], [7.452, 3.068, 16.013], [9.252, 5.818, 6.584], [8.962, 2.128, 7.069], [4.88, 6.41, 11.689], [8.605, 5.579, 12.338], [9.746, 4.379, 5.94], [3.961, 7.389, 9.298], [6.796, 8.162, 7.845], [7.65, 5.815, 6.989], [4.055, 0.388, 8.424], [0.745, 3.134, 7.846], [3.9, 10.337, 10.937], [5.192, 6.732, 23.029], [8.53, 4.253, 19.97], [5.246, 0.338, 19.174], [8.762, 5.503, 18.31], [5.191, 2.848, 24.502], [7.085, 8.172, 20.431], [3.441, 4.144, 24.132], [0.699, 9.102, 17.074], [1.692, 2.848, 24.505], [6.943, 9.395, 24.13], [10.442, 0.365, 22.744], [6.942, 2.894, 22.548], [9.172, 9.121, 17.61], [5.194, 8.1, 24.5], [5.191, 0.04, 24.554], [2.472, 7.972, 16.044], [3.44, 2.893, 22.547], [1.582, 5.85, 19.185], [3.442, 9.394, 24.13], [0.281, 4.338, 18.684], [6.939, 4.144, 24.132], [10.364, 3.191, 20.39], [5.073, 1.737, 20.783], [1.487, 1.814, 20.882], [3.442, 0.366, 22.74], [6.968, 1.499, 19.129], [8.69, 6.73, 23.03], [10.445, 8.145, 22.544], [1.967, 9.519, 20.818], [8.789, 1.795, 20.859], [10.442, 9.392, 24.131], [1.609, 6.994, 20.9], [3.443, 5.617, 22.743], [1.753, 4.326, 20.641], [6.858, 8.599, 16.071], [1.691, 6.73, 23.028], [10.072, 2.052, 18.623], [3.109, 1.268, 19.117], [7.115, 6.633, 19.013], [8.692, 8.099, 24.501], [8.691, 0.041, 24.559], [6.864, 3.065, 20.362], [5.759, 2.87, 13.932], [1.966, 5.646, 16.921], [10.443, 2.892, 22.55], [8.796, 0.497, 19.084], [10.468, 8.314, 20.419], [3.411, 3.144, 20.433], [7.519, 5.869, 16.487], [5.193, 1.481, 23.029], [3.443, 8.143, 22.545], [1.691, 5.29, 24.555], [5.191, 5.29, 24.557], [5.284, 5.677, 19.089], [1.692, 1.48, 23.032], [8.693, 2.849, 24.505], [4.471, 3.745, 16.023], [5.159, 4.272, 20.643], [8.688, 5.29, 24.558], [6.94, 5.616, 22.742], [6.874, 9.491, 18.616], [6.945, 8.145, 22.544], [1.691, 8.098, 24.499], [6.944, 0.368, 22.742], [1.693, 0.039, 24.557], [3.571, 8.342, 20.458], [10.441, 4.144, 24.134], [8.73, 9.532, 20.469], [5.295, 6.968, 20.836], [8.743, 7.129, 21.011], [8.694, 1.481, 23.033], [10.439, 5.616, 22.744], [5.278, 9.506, 20.693], [3.072, 4.279, 16.908], [6.22, 6.966, 15.917], [2.016, 2.385, 12.656], [10.21, 1.915, 15.816], [6.31, 3.975, 18.368], [1.266, 1.146, 15.208], [0.137, 3.104, 17.238], [4.909, 6.74, 17.134], [1.696, 0.416, 19.856], [1.974, 2.872, 16.988], [5.756, 6.744, 14.272], [1.93, 0.312, 16.696], [3.276, 4.866, 13.988], [10.17, 6.74, 19.032], [7.658, 0.973, 14.24], [3.486, 7.808, 17.543], [8.255, 4.63, 15.467], [1.675, 8.062, 18.438], [4.097, 3.332, 14.166], [0.316, 10.158, 19.064], [4.871, 1.521, 17.321], [2.572, 2.112, 14.404], [8.417, 1.604, 15.616], [3.512, 4.294, 18.639], [0.022, 7.42, 16.244], [5.877, 3.008, 16.881], [1.098, 6.042, 14.384], [1.124, 3.867, 12.755], [3.078, 1.464, 17.333]]}, "structure_after_r2SCAN": {"cell_angstrom": [10.5, 10.5, 30.0], "elements": "O O O O O O Si O O O O O Si Si O O Si O O Si O O Si Si O O O Si O Si Si O O O O O Si O O O Si O O Si Si Si O Si Si Si Si Si O O Si Si O O O O O Si O O Si O O O O O O O Hf O Hf Hf O Hf Hf Hf O Hf O O O O O O O Hf Hf O Hf Hf O O O O Hf O O O Hf O O O O Hf O O O O O Hf O O O Hf Hf Hf O Hf O O O Hf Hf O O O O O O O O O O Hf Hf O O O Hf O O Al Al Al O O Al Al O Al O O O O O O Al Al O Al O O O Al O O Al O O Al", "tags": "110111010000111101000011111101010110011010100010111110011111100110000001211121212222122121212111212211212112111221112111122221221122122221211122111111111111111111111111111111", "positions_angstrom": [[8.655, 4.473, 11.142], [3.31, 9.676, 13.214], [5.738, 10.232, 6.553], [1.067, 10.193, 14.577], [3.902, 4.83, 10.091], [4.732, 2.344, 9.763], [6.43, 6.566, 7.782], [10.084, 6.605, 11.834], [1.25, 0.537, 7.667], [0.655, 1.933, 5.546], [3.642, 8.702, 6.992], [6.142, 5.999, 9.303], [4.653, 3.574, 10.779], [4.748, 6.226, 10.128], [10.055, 1.327, 9.348], [3.874, 7.154, 18.928], [0.728, 7.141, 8.183], [2.201, 1.755, 9.794], [9.621, 7.134, 5.636], [8.644, 1.46, 8.521], [10.139, 5.967, 7.94], [3.02, 0.403, 5.874], [1.752, 7.034, 15.605], [6.782, 1.714, 13.253], [8.408, 0.87, 16.831], [6.165, 3.991, 11.074], [9.901, 4.77, 16.454], [2.17, 5.414, 13.081], [0.461, 9.756, 5.441], [6.104, 7.291, 12.567], [0.999, 1.764, 8.703], [7.553, 6.829, 12.013], [2.16, 6.698, 7.53], [0.939, 7.475, 9.759], [5.557, 0.666, 13.055], [4.944, 6.432, 7.067], [1.363, 0.512, 6.05], [7.811, 2.591, 9.37], [7.579, 2.044, 11.876], [7.773, 0.113, 8.295], [3.724, 1.104, 9.774], [8.379, 9.39, 6.124], [8.778, 5.15, 13.668], [7.14, 9.61, 7.181], [4.124, 10.233, 6.931], [3.674, 7.267, 7.702], [5.705, 8.823, 12.181], [10.28, 2.947, 6.531], [0.919, 7.368, 11.371], [8.023, 9.766, 16.983], [1.706, 9.989, 13.027], [7.606, 3.273, 10.828], [2.194, 6.477, 11.848], [0.056, 8.493, 7.587], [9.87, 8.713, 6.134], [4.662, 10.033, 12.362], [1.482, 1.011, 12.487], [1.022, 8.837, 12.117], [3.876, 3.026, 12.11], [4.4, 9.66, 18.266], [7.792, 3.375, 15.871], [9.252, 5.818, 6.584], [8.962, 2.128, 7.069], [5.003, 6.491, 11.683], [8.759, 5.746, 12.173], [9.746, 4.379, 5.94], [3.961, 7.389, 9.298], [6.796, 8.162, 7.845], [7.65, 5.815, 6.989], [4.055, 0.388, 8.424], [0.745, 3.134, 7.846], [4.015, 10.584, 10.972], [5.555, 7.256, 22.807], [8.886, 4.714, 19.702], [5.591, 0.763, 18.985], [9.185, 5.971, 18.07], [5.554, 3.372, 24.28], [7.443, 8.616, 20.214], [3.805, 4.668, 23.91], [0.993, 9.435, 16.828], [2.055, 3.372, 24.282], [7.306, 9.919, 23.908], [10.805, 0.889, 22.522], [7.305, 3.418, 22.326], [9.505, 9.323, 17.463], [5.558, 8.624, 24.278], [5.555, 0.564, 24.332], [2.807, 8.297, 15.817], [3.803, 3.417, 22.325], [1.961, 6.292, 18.994], [3.805, 9.918, 23.908], [0.654, 4.788, 18.455], [7.303, 4.668, 23.91], [10.73, 3.678, 20.169], [5.431, 2.228, 20.565], [1.821, 2.276, 20.644], [3.805, 0.89, 22.518], [7.312, 1.922, 18.928], [9.053, 7.254, 22.808], [10.808, 8.668, 22.321], [2.305, 10.0, 20.583], [9.138, 2.294, 20.65], [10.805, 9.916, 23.909], [1.997, 7.487, 20.694], [3.806, 6.14, 22.521], [2.109, 4.797, 20.455], [7.204, 8.978, 15.913], [2.055, 7.254, 22.806], [10.448, 2.49, 18.44], [3.47, 1.693, 18.908], [7.503, 7.055, 18.797], [9.056, 8.623, 24.279], [9.055, 0.565, 24.337], [7.211, 3.531, 20.116], [6.005, 2.985, 13.878], [2.368, 6.016, 16.761], [10.806, 3.416, 22.328], [9.15, 0.963, 18.931], [10.836, 8.793, 20.196], [3.781, 3.606, 20.211], [7.867, 6.234, 16.293], [5.556, 2.005, 22.807], [3.806, 8.667, 22.323], [2.055, 5.814, 24.333], [5.555, 5.814, 24.334], [5.664, 6.124, 18.863], [2.055, 2.004, 22.81], [9.056, 3.373, 24.283], [4.796, 4.078, 15.852], [5.524, 4.754, 20.446], [9.051, 5.814, 24.336], [7.304, 6.14, 22.52], [7.223, 9.898, 18.448], [7.309, 8.668, 22.322], [2.055, 8.622, 24.277], [7.308, 0.892, 22.52], [2.056, 0.563, 24.335], [3.898, 8.799, 20.218], [10.804, 4.668, 23.912], [9.086, 10.009, 20.299], [5.663, 7.448, 20.604], [9.099, 7.603, 20.795], [9.057, 2.005, 22.811], [10.803, 6.14, 22.522], [5.596, 9.984, 20.516], [3.426, 4.638, 16.738], [6.575, 7.346, 15.745], [2.231, 2.568, 12.615], [10.554, 2.238, 15.636], [6.607, 4.358, 18.156], [1.55, 1.374, 15.073], [0.503, 3.493, 17.037], [5.261, 7.146, 16.944], [2.019, 0.88, 19.603], [2.318, 3.25, 16.832], [6.035, 7.039, 14.146], [2.276, 0.654, 16.569], [3.565, 5.046, 13.797], [10.574, 7.172, 18.888], [7.959, 1.158, 14.199], [3.828, 8.218, 17.331], [8.555, 4.937, 15.323], [2.072, 8.492, 18.216], [4.365, 3.513, 14.052], [0.64, 10.579, 18.824], [5.23, 1.856, 17.101], [2.87, 2.331, 14.338], [8.765, 1.926, 15.47], [3.876, 4.695, 18.45], [0.37, 7.659, 16.124], [6.201, 3.351, 16.692], [1.416, 6.277, 14.259], [1.374, 4.067, 12.66], [3.436, 1.835, 17.116]]}, "run_times": ["melt and quench of 2 cells with the learned potential PET-MAD, 64 runs (174 atoms): 3,056 to 6,190 s each on 4 vCPUs (AMD EPYC).", "r²SCAN relaxation, 128 runs (174 atoms): 103 to 1,002 s each on 16 vCPUs (AMD EPYC, Intel Xeon).", "HSE06 single point, 4 runs (174 atoms): 357 to 930 s each on 16 vCPUs (AMD EPYC, Intel Xeon)."]}